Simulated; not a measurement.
{"formula": "Ba3V4O13", "space_group": "C2/c", "property": "the electronic and static permittivities, Born charges and optical vibrations at Γ", "method": {"name": "the dielectric response, starting from the crystal as relaxed in r²SCANh", "program": "our DFT code", "run_in": "r²SCANh", "as_run": ["Our DFT code calculated the response to a field and the vibrations at Γ by perturbation theory in r²SCANh, for the relaxed crystal. The force constants come from a coarser k-mesh than usual, and are corrected by the change that r²SCAN shows between the two."], "by_quantity": ["birefringence: r²SCANh, of the electrons alone, at long wavelengths; in size", "refractive index: r²SCANh, of the electrons alone, at long wavelengths"], "in_general": "Perturbation theory gives the electronic permittivity and, except in most magnets, the Born charges. Where it can't take the ground state's functional, another stands in. Harmonic vibrations give the ions' part. Against measurements, r²SCAN's electronic permittivity was typically 5% off (HSE06's 2%), at worst 31% high or 66% low, and the top frequency 3%. Across 120 crystals, r²SCAN's static permittivity was typically 4% off below 20, and 21% above. Our DFT code gives the electrons' response and force constants. A repeat uses VASP. Our own scripts take slopes where runs give only forces or Berry phases, impose symmetry and sum rules, find the modes, and apply Gonze and Lee's formulas."}, "notes": ["Our DFT code calculated the response to a field and the vibrations at Γ by perturbation theory in r²SCANh, for the relaxed crystal. The force constants come from a coarser k-mesh than usual, and are corrected by the change that r²SCAN shows between the two."], "values": {"electronic_permittivity": 3.2, "static_permittivity": 9.6, "refractive_index": 1.79, "birefringence": 0.048, "lowest_optical_vibration_at_Γ_in_cm⁻¹": 51, "highest_vibration_at_Γ_without_the_longitudinal_shift_in_cm⁻¹": 991, "highest_vibration_at_Γ_with_the_longitudinal_shift_in_cm⁻¹": 1008}, "structure": {"cell": {"a": 15.932, "b": 8.873, "c": 10.227, "beta": 111.64}, "sites": [["Ba", "4e", 0, 0.1011, 0.25], ["Ba", "8f", 0.2028, 0.1714, 0.6901], ["V", "8f", 0.0903, 0.1927, -0.002], ["V", "8f", 0.1109, 0.4773, 0.3643], ["O", "4e", 0, 0.4235, 0.25], ["O", "8f", 0.0196, 0.1589, 0.5455], ["O", "8f", 0.1108, 0.3924, -0.0075], ["O", "8f", 0.1291, 0.0959, 0.8914], ["O", "8f", 0.1437, 0.1384, 0.1654], ["O", "8f", 0.1619, 0.3201, 0.4356], ["O", "8f", 0.1665, 0.4521, 0.7723]], "relaxed_in": "r²SCANh", "starting_structure": "a measured one from the Crystallography Open Database"}, "notes_on_the_results": {"notes": ["Electronic permittivity ε∞, with the ions held: 3.28 along b, and from 3.11 to 3.23 in the plane of a and c, with a mean of 3.20. Well below the gap and above the vibrations, the mean gives a refractive index of 1.790, and the birefringence is 0.048.", "Born charges in e, as means over directions, with their range over an element's sites: Ba +2.69 to +3.00, V +3.43 to +3.81, O −2.11 to −1.55.", "Static permittivity, with the ions free and the cell held: 9.97 along b, and from 8.76 to 10.0 in the plane of a and c, with a mean of 9.58. Of the 6.38 that the ions add to the mean, 0.83 comes from the vibration at 55 cm⁻¹ (kinetic energy 51% O, 27% Ba and 22% V), 0.66 from that at 137 cm⁻¹ (41% Ba, 35% O and 24% V) and 0.54 from that at 71 cm⁻¹ (45% O, 31% Ba and 23% V). The polar vibrations' mean frequency, weighted by what each adds and taken over inverse squares, is 97 cm⁻¹.", "Optical vibrations at Γ, without the longitudinal shift, run from 51 to 991 cm⁻¹, and number 117. The lowest one's kinetic energy is 47% O, 35% Ba and 18% V, and the highest one's 82% O and 18% V. With the field that a long polar wave brings, the highest frequency in any direction is 1008 cm⁻¹, and that vibration's kinetic energy is 73% O and 27% V."]}, "run_times": {"this_calculation": ["Our DFT code, r²SCANh DFPT Γ-point phonons with their ground state (40 atoms, 9 k-points): 2.5 h on 32 vCPUs (Intel Xeon).", "Our DFT code, r²SCAN DFPT Γ-point phonons with their ground state, 2 runs (40 atoms): 69 s (9 k-points) and 1.8 min (18 k-points) on 16 vCPUs (AMD EPYC).", "Our DFT code, r²SCANh single point (40 atoms, 6 k-points): 41 s on 16 vCPUs (AMD EPYC).", "Our DFT code, r²SCANh DFPT permittivity and Born charges with their ground state (40 atoms, 6 k-points): 7.7 min on 32 vCPUs (AMD EPYC).", "Together these used 85 vCPU-hours."]}}